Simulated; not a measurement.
{"step": "CoH(PF3)4* → Co(PF3)4* + H*", "covered_by": "H*, 12 in the cell, or 8.1 a nm²", "face": "CoSi₂(111)", "about": "Part of a network of reactions for the thermal atomic layer deposition of CoSi2 on itself. The slab was cut from the crystal at rev-vdW-DF2's lattice (a = 5.349 Å), and is 10.7 Å thick, with its lowest 50% of atoms held and Si outermost. In rev-vdW-DF2 it had the lowest surface energy of 18 endings of 9 low-index faces that aren't polar, each in its smallest cell, at chemical potentials midway between those of the film's equilibria with its two neighbouring solids. In rev-vdW-DF2's tests of this slab with Cl, CO and an adatom, a finer k-mesh than the energies' moved an energy of adsorption by up to 0.02 eV (1.6%), a wider cell (where the site was the same) by 0.01 eV (1.2%), and more held layers by 0.09 eV (7.5%), where the percentages are of those energies' mean size.", "method": "Plane-wave PAW DFT in our DFT code. rev-vdW-DF2 made the structures and vibrations, from starts that learned potentials proposed, and r²SCAN+rVV10, optB88-vdW and RPBE are single points on those structures. optB88-vdW is close kin to rev-vdW-DF2, so their agreement shows little. RPBE has no dispersion, so it binds large fragments too weakly, to the slab and to each other. A star marks what is adsorbed. Energies are electronic, with no zero-point energy unless they say so. PET-MAD ran with D3 dispersion. The slab is Co48Si96, with its lowest 72 atoms held, in a cell of 1.49 nm² by 32.5 Å, with a dipole correction. Its k-mesh is 2×2 shifted for structures and 3×3 shifted for energies, which are extrapolated from a Gaussian smearing of 0.2 eV. Each energy had a search for lower electronic states. rev-vdW-DF2's also tested for a magnet, and the other methods have spin only where it found one. In a bond or a structure the slab's atoms are marked (s) and the layer's (l), and z is from the slab's highest atom under the layer alone. Atoms count as bonded within 1.22 times the sum of their covalent radii plus 0.1 Å, and hollows of different stacking aren't told apart. Wavenumbers are with the slab held still, so by the reduced mass the stretch of a bond to one of its atoms is too low, by up to about half where that atom is much the lighter. The layer is held still too, so the stretch of a heavy atom's bond to one of its light atoms can be several times too low. The layer's copies are spectators, and whatever the equation names is added to them. Every structure has that same count, which stay whole on the slab but are arranged anew, and its energy is taken against the layer alone, as its own search arranged it, which needn't be the lowest way. What is added can squeeze the spectators into the rest of a small cell, which can cost more than on a wide face at this coverage. Only a metal atom that is added, bare or in a complex, may bond to spectators, and not if one of its ligands is their like. Any other bond to one counts as another species, and so as another step. Whether such a layer would form, or last at a process's temperature, isn't tested here. Each reactant and product is at its lowest found, in a cell of its own with the whole layer. But CoH(PF3)4* was sought by landing the free molecule, so a lower form may lie behind a barrier. A path may pass through such a form, and the values still count from the given one.", "the_layer_alone_in_rev-vdW-DF2": {"copies_by_their_bonds": {"H to 1 Co and 1 Si": 12}}, "search": "The learned potential PET-MAD began 18 scans and 40 guesses with the bonds half made, tried tops in 64 further arrangements of the spectators, and refined the lowest. DFT tried 3 of its lowest paths, and a lower one may exist. Moves between sites, of the spectators too, are taken to be faster than the step.", "known_errors": ["Against 15 barriers of small molecules on Ru, Rh, Ir and NiAl, derived from measurements (three are those of functionals that match molecular beams, one of them RPBE), the mean absolute error was 0.41 eV (46% of the mean size) in rev-vdW-DF2, 0.50 (55%) in r²SCAN+rVV10, 0.35 (39%) in optB88-vdW and 0.16 (18%) in RPBE. On average rev-vdW-DF2 put the 7 from the gas 0.56 eV (77%) too low, the 5 splittings on the surface 0.29 eV (31%) too low and the 3 recombinations 0.28 eV (22%) too high. In rev-vdW-DF2, 29 differences between them of over 0.2 eV (0.87 on average) were 58% off, and 86% had the right sign. So rev-vdW-DF2 missed our pass mark (0.2 eV and 25%, with differences under 50% off and 85% right in sign). RPBE met it. Trends between faces are barely tested. No measured case had a halogen, a precursor or a large ligand, or was on Mo or a silicide.", "In all 26 whole reactions that were checked against tabulated enthalpies (of metal halides, carbonyls and RuO₄), all four methods put the way from the gaseous precursor to the film too far uphill, by a mean 1.6 to 1.9 eV a molecule (47% to 57% of the mean size). Their spread doesn't show this error, and how it's shared among the steps is unknown.", "That check is of clean faces. Among spectators only two values were checked, water's binding among O on Ru and CO's barrier to burning among O on Rh (with 0.44 of a layer, against the measured 0.5), and the mean absolute error was 0.18 eV (20% of the mean size) in rev-vdW-DF2, 0.33 (37%) in r²SCAN+rVV10, 0.18 (21%) in optB88-vdW and 0.27 (30%) in RPBE. These are too few for a pass.", "A lower arrangement may exist. A fragment that is no step's reactant has seldom had such a start.", "Of 161 random states and tops on covered faces, a search twice as long from another seed found one lower by over 0.1 eV for 29 (18%), by 1.12 eV at most, and only a higher one for 25. It found one for 1 of the 2 that had none.", "In 14 random cases with no spin in the narrower cells, VASP's r²SCAN+rVV10 gave the saddles' heights over their two ends within 0.008 eV of this program's on average (1.0% of their mean size), and 0.04 eV at worst."], "outcome": "The top is a saddle that was converged on DFT's forces, with a negative curvature along its mode. DFT relaxations from its two sides gave the structures before and after it. Those could stop at 0.05 eV/Å, so either may be a shelf and no true minimum.", "top_above_the_reactants_eV": {"covered": {"rev-vdW-DF2": 0.32, "r²SCAN+rVV10": 0.5, "optB88-vdW": 0.28, "RPBE": 0.64, "range": "0.36 eV, 83% of their mean size (0.22 eV without RPBE)"}, "clean": {"rev-vdW-DF2": 0.88, "r²SCAN+rVV10": 0.97, "optB88-vdW": 0.88, "RPBE": 1.32}}, "top_above_the_free_molecule_eV": {"covered": {"rev-vdW-DF2": -0.42, "r²SCAN+rVV10": -0.24, "optB88-vdW": -0.76, "RPBE": 0.76, "range": "1.52 eV, 279% of their mean size (0.52 eV without RPBE)", "signs": "differ, but only by RPBE's"}, "clean": {"rev-vdW-DF2": 0.33, "r²SCAN+rVV10": 0.36, "optB88-vdW": 0.13, "RPBE": 1.59}}, "rise_of_the_top_from_the_clean_face_eV": {"rev-vdW-DF2": -0.75, "r²SCAN+rVV10": -0.59, "optB88-vdW": -0.89, "RPBE": -0.84, "range": "0.30 eV, 39% of their mean size (0.30 eV without RPBE)", "signs": "agree"}, "rates": {"about": "By transition-state theory, at kT/h over the highest in free energy of the top and the two sides, with no tunnelling, diffusion or count of equivalent paths. Where two fragments meet, a constant is per site, and is to be multiplied by both coverages. The adsorbate's atoms vibrate harmonically on a rigid slab, with imaginary modes and those under 50 cm⁻¹ raised to that, which understates the entropy of what is loosely bound. They leave out the layer's own vibrations and the entropy of its arrangements. The products apart have no energy here, so no rise to them is counted.", "°C": [200, 300, 400], "forward": {"rev-vdW-DF2_zero_point_change_to_the_top_eV": -0.13, "rev-vdW-DF2_prefactor_over_the_top_at_300_°C_per_s": "5.9e+12", "log10_rate_constant_per_s": {"rev-vdW-DF2": [10.6, 11.1, 11.4], "r²SCAN+rVV10": [8.8, 9.6, 10.1], "optB88-vdW": [11.1, 11.5, 11.7], "RPBE": [7.3, 8.3, 9.0], "range": [3.8, 3.2, 2.7], "range_without_RPBE": [2.3, 1.9, 1.6]}}, "from_the_gas": {"about": "Of an ideal gas that is trapped at every collision, and then either leaves or takes this step, on 15 sites a nm². It assumes a free way to where the path begins, which may be a ready hole in the layer, so the real chance may be orders of magnitude lower.", "collisions_per_site_and_s_at_10_Pa": [4000.0, 3600.0, 3300.0], "log10_chance_per_collision_if_the_way_in_is_free": {"rev-vdW-DF2": [-0.2, -0.6, -1.0], "r²SCAN+rVV10": [-1.7, -2.1, -2.3], "optB88-vdW": [0.0, 0.0, 0.0], "RPBE": [-12.2, -10.8, -9.8], "range": [12.2, 10.8, 9.8], "range_without_RPBE": [1.7, 2.1, 2.3]}}}, "in_rev-vdW-DF2": {"apart": {"CoH(PF3)4*": "it lies clear of the slab", "H*": "H to 1 Co and 1 Si"}, "along_the_path": {"before": {"eV_against_the_top_on_the_structures_mesh": -0.21, "parting_Co1–H18_Å": 1.51, "bonded": "it lies clear of the slab"}, "top": {"eV_against_the_top_on_the_structures_mesh": 0.0, "parting_Co1–H18_Å": 1.88, "bonded": "H to 1 Si"}, "after": {"eV_against_the_top_on_the_structures_mesh": -0.1, "parting_Co1–H18_Å": 2.65, "bonded": "H to 1 Si"}}, "at_the_top": {"bonds_to_the_slab_Å": {"H18–Si(s)": [1.82]}, "own_bonds_Å": {"Co1–P3": 2.07, "F2–P3": 1.58, "P3–F4": 1.59, "P3–F5": 1.59, "Co1–P7": 2.07, "F6–P7": 1.59, "P7–F8": 1.58, "P7–F9": 1.59, "Co1–P11": 2.07, "F10–P11": 1.59, "P11–F12": 1.59, "P11–F13": 1.59, "Co1–P15": 2.09, "F14–P15": 1.58, "P15–F16": 1.58, "P15–F17": 1.58}, "bader_charge_e": -0.56, "bader_charges_e": {"Co1": 0.01, "F2": -0.79, "P3": 2.3, "F4": -0.81, "F5": -0.81, "F6": -0.81, "P7": 2.3, "F8": -0.79, "F9": -0.81, "F10": -0.81, "P11": 2.3, "F12": -0.81, "F13": -0.79, "F14": -0.79, "P15": 2.39, "F16": -0.79, "F17": -0.79}, "work_function_eV": {"the_layer_alone": 4.3, "with_it": 5.06}, "wavenumbers_cm-1": "485i 15 17 18 34 38 45 50 51 56 57 59 61 83 86 88 164 178 178 204 209 211 214 215 215 324 337 338 342 343 348 357 359 387 387 394 487 492 492 499 706 715 760 763 770 782 784 793 800 801 810 841 844 870", "to_the_nearest_spectators_Å": ["F10–H(l) 2.53", "F12–H(l) 2.55", "F4–H(l) 2.56"], "structure_Å": "Co1 0.00 0.00 3.98; F2 1.61 2.48 5.08; P3 1.01 1.79 3.78; F4 0.29 3.09 3.20; F5 2.33 1.90 2.90; F6 -2.77 1.10 2.83; P7 -2.04 -0.05 3.66; F8 -3.02 -0.03 4.90; F9 -2.73 -1.28 2.91; F10 0.61 -3.00 3.00; P11 1.12 -1.74 3.82; F12 2.59 -1.71 3.23; F13 1.48 -2.53 5.15; F14 -0.83 -1.16 6.82; P15 -0.10 0.02 6.07; F16 -0.83 1.22 6.79; F17 1.23 0.03 6.91; H18 0.01 0.01 2.09; Si(s) -0.01 0.05 0.27; H(l) -0.73 -2.55 0.91; H(l) 2.61 -0.64 0.92; H(l) -0.71 2.59 0.90"}}, "notes": ["In RPBE the reactant lies above the free molecule at this structure, so barriers and rates from that state mean little there."], "run_times": ["a search for a fragment's layers with the learned potential PET-MAD (179 atoms): 4,039 s on 16 vCPUs (Intel Xeon).", "anneals by molecular dynamics, and relaxations with a learned potential, and not DFT (156 atoms): 36 s on one shared H100.", "relaxations with a learned potential, and not DFT (156 atoms): 1 s on one shared H100.", "rev-vdW-DF2 relaxation of a slab in our DFT code, 4 runs (156 atoms): 91 to 229 s each on 16 vCPUs (AMD EPYC, Intel Xeon).", "rev-vdW-DF2 single point on a slab in our DFT code, with a search for lower electronic states, 3 runs (156 atoms): 68 to 1,782 s each on 16 vCPUs (AMD EPYC, Intel Xeon).", "a search for a fragment's poses with the learned potential PET-MAD (162 atoms): 2,260 s on 16 vCPUs (Intel Xeon).", "a search for a step's saddles with the learned potential PET-MAD, 2 runs (162 to 174 atoms): 1,853 to 1,921 s each on 16 vCPUs (AMD EPYC).", "a search for a fragment's poses among spectators with the learned potential PET-MAD (174 atoms): 880 s on 16 vCPUs (Intel Xeon).", "rev-vdW-DF2 search for a saddle and its ends in our DFT code, with the learned potential PET-MAD choosing the steps (174 atoms): 3,823 s on 16 vCPUs (Intel Xeon).", "r²SCAN+rVV10 single point on a slab in our DFT code, with a search for lower electronic states, 2 runs (156 to 174 atoms): 449 to 571 s each on 16 vCPUs (AMD EPYC, Intel Xeon).", "optB88-vdW single point on a slab in our DFT code, with a search for lower electronic states, 2 runs (156 to 174 atoms): 93 to 174 s each on 16 vCPUs (AMD EPYC, Intel Xeon).", "RPBE single point on a slab in our DFT code, with a search for lower electronic states, 2 runs (156 to 174 atoms): 194 to 206 s each on 16 vCPUs (Intel Xeon).", "a run of our DFT code that needed more memory (174 atoms): 1,481 s on 16 vCPUs (Intel Xeon).", "rev-vdW-DF2 single point on a slab in our DFT code, with a search for lower electronic states (174 atoms): 481 s on 32 vCPUs (AMD EPYC).", "rev-vdW-DF2 force constants of an adsorbate by finite differences in our DFT code, 3 runs (174 atoms): 1,173 to 1,638 s each on 16 vCPUs (AMD EPYC, Intel Xeon)."]}